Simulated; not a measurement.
{"formula": "NiPtTeO6", "space_group": "P4_2nm", "property": "band gap", "method": {"name": "HSE06, without phonons or spin–orbit coupling, but for the values that name the coupling", "program": "dft", "known_error": "In our tests on 44 magnetic insulators of 3d metals, HSE06 missed the measured gap, mostly an edge of absorption, by 0.7 eV on average, and was usually too wide."}, "notes": ["Whether the gap is direct is judged in the zone of the magnetic cell, which is twice as large as the crystal's primitive cell and folds its bands.", "That is with the moments along c, and is only an estimate, since a magnet's band edges may be other states in the two methods.", "The remaining notes are on the crystal's structure and ground state.", "r²SCAN+U can choose the wrong magnetic order, or give one to a crystal that really has none."], "structure": {"cell": {"a": 4.589, "c": 9.258}, "sites": [["Ni", "2a", 0, 0, 0], ["Pt", "2a", 0, 0, 0.3331], ["Te", "2a", 0, 0, 0.6684], ["O", "4c", 0.1898, 0.1898, 0.5045], ["O", "4c", 0.192, 0.192, 0.8293], ["O", "4c", 0.1992, 0.1992, 0.1665]], "relaxed_in": "r²SCAN+U (U = 2.4 eV on Ni)", "starting_structure": "a calculated one from the Alexandria database"}, "values": {"band_gap_eV": 2.19, "gap_type": "indirect, but nearly direct", "least_direct_gap_eV": 2.22, "band_gap_with_spin_orbit_eV": 2.22, "sizes_of_the_largest_moments_within_atomic_spheres_μB": {"Ni": 1.7}}, "ground_state": {"method": "r²SCAN+U", "program": "dft", "energy_above_hull_meV_per_atom": 0, "band_gap_eV": 1.02, "band_gap_with_spin_orbit_eV": 1.05, "magnetic_order": "antiferromagnetic"}, "notes_on_the_results": {"notes": ["The gap with spin–orbit coupling is HSE06's, plus the 0.03 eV that the coupling adds to the gap in r²SCAN+U on this structure."]}, "run_times": {"this_property": ["HSE06 single point with band energies (36 atoms, 45 k-points, bands at 8 k-points, spin-polarised): 2.0 min on 32 vCPUs (AMD EPYC)."]}}